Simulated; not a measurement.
{"formula": "Pb2ZrTiO6", "space_group": "R3m", "property": "point defect", "of": {"defect": "Si on Ti's site"}, "method": {"name": "r²SCAN supercell at one k-point, searched from several starting structures in PBEsol, corrected for its size, and set against HSE06's band edges", "program": "VASP 6.6.1, with our DFT code for the band edges and the permittivity, and pydefect 0.10.1 for the correction", "known_error": "This sort of defect wasn't checked systematically, but donors' levels deeper than 0.1 eV were 0.4 eV from measured ones on average, and anion vacancies' 0.6 eV; formation energies were 0.5 eV off for Schottky and Frenkel pairs, nearly all in halides, and a like calculation of neutral oxygen vacancies was 0.8 eV off."}, "notes": ["Charges from +4 to −2 were calculated, in a supercell of 60 atoms whose images lie 10.0 Å apart. There, at one mean-value k-point, away from Γ, VASP relaxed 35 defect structures with PBEsol, and then, with r²SCAN, the best at each charge that the defect held. A relaxation stops, often at its first step in the second functional, once it is predicted to gain under 4 meV more in the first or 8 meV in the second, and that gain is counted. One that runs out of steps may have up to 50 meV left. The size correction (after Kumagai and Oba) uses a static permittivity of 30 to 171 by axis.", "The band edges are HSE06's, by our DFT code, 3.9 eV apart. Aligned by the mean electrostatic potential, HSE06's valence-band top lies 0.43 eV below r²SCAN's, and its conduction-band bottom 0.46 eV above r²SCAN's, whose gap is 2.99 eV with the supercell's settings. These values leave out spin–orbit coupling, which narrows the ground state's gap by 0.04 eV. Unless it is said below, a deep level stays put while those edges move, so its depth changes by that edge's shift.", "An electron that might trap itself beside it wasn't sought. Only the nearest neighbours are listed, so longer bonds may be left out.", "The remaining notes are on the crystal's structure and ground state.", "In a wide-gap oxide of Ti, V, Nb, Ta, Mo or W, the gap in r²SCAN is typically 0 to 15% below the measured edge of absorption, by our tests."], "caution": "Some of these results are doubtful; see the notes after them.", "structure": {"cell": {"a": 5.735, "c": 14.245}, "sites": [["Pb", "3a", 0, 0, 0], ["Pb", "3a", 0, 0, 0.4975], ["Zr", "3a", 0, 0, 0.7296], ["Ti", "3a", 0, 0, 0.2297], ["O", "9b", 0.1667, 0.8333, 0.2936], ["O", "9b", 0.1768, 0.8232, 0.7987]], "relaxed_in": "r²SCAN", "starting_structure": "a calculated one from the Materials Project"}, "values": {"stable_charges": null, "transition_levels": null, "formation_energy_with_fermi_level_at_valence_band_top_eV": null, "formation_energy_with_fermi_level_in_mid_gap_eV": null}, "ground_state": {"method": "r²SCAN", "program": "our DFT code", "energy_above_hull_meV_per_atom": 31, "magnetic_order": "none"}, "notes_on_the_results": {"notes": ["The defect's levels aren't settled, since at a charge of +4 the whole cell rearranged. Started from the same rearrangement, the perfect supercell gains nothing that matters in PBEsol, so the rearrangement is the defect's own, and reaches too far for this cell.", "The study goes on without counting those runs of the defect, so none of the numbers below is settled. As the Fermi level rises through the gap, the defect's charge goes from +3 to +1, then 0. (+3/+1) lies 0.18 eV above the valence-band top and 3.71 eV below the conduction-band bottom. It takes more than one electron at once, but there the charge +2 lies 0.04 eV higher, so near that a negative U isn't shown. (+1/0) lies 0.44 eV above the valence-band top and 3.44 eV below the conduction-band bottom: its hole traps itself on a single O (one with 1 Pb, 1 Si and 1 Zr neighbours). That comes from the closed shell's own orbital, counted from the band edge, which avoids the self-interaction that spreads such a carrier. This level moves with that edge, so HSE06's shift is no part of its depth. This study doesn't try the perfect crystal, which may trap a hole as deeply by itself.", "At a charge of 0, it has 6 O at 1.80 to 1.90 Å, where Ti had 6 O at 1.89 to 2.09 Å. At a charge of +3, with one unpaired electron and 65% of the atoms' spin on three O, it has 6 O at 1.68 to 1.84 Å, where Ti had 6 O at 1.89 to 2.09 Å, and lies 0.5 Å off the site, and 2 O atoms have moved 0.6 to 0.8 Å towards the defect's site, and two O have formed a bond of 1.46 Å. At a charge of +1 the defect has the trapped hole. 66% of its orbital is on one O, with 18% in all on two more O nearby. The first O's bond to Si, of 1.81 Å, shortens by 0.04 Å, its bond to Zr, of 2.30 Å, lengthens by 0.30 Å, and its bond to Pb, of 2.47 Å, lengthens by 0.39 Å. The O moves 0.29 Å relative to those neighbours.", "Formation energy, not settled: 1.41 eV with the Fermi level in mid-gap (0.61 eV at the valence-band top and 1.41 eV at the conduction-band bottom), under the conditions of growth that favour the defect most, with chemical potentials, counted from the elements at 0 K, of −7.18 eV for Si and −8.02 eV for Ti, in equilibrium with solid PbO from the Materials Project, solid PbTiO₃ from the Materials Project and solid Pb₂SiO₄ from the Materials Project. These energies put the crystal 31 meV per atom above its competing phases of other formulas, so it is taken as level with them, which narrows the chemical potentials' range or fixes them.", "At a charge of +1 the defect can capture an electron from the conduction-band bottom, which frees 3.44 eV. Its luminescence isn't settled, since its levels aren't, so these numbers are only for information. The atoms then move, by 8.5 amu^½ Å in mass-weighted distance, and give 1.06 eV to phonons, so the emission peaks at 2.38 eV. Of that relaxation, 0.30 eV is the correction for the cell's size, mostly for the ions' polarisation beyond it. The motion and its forces are only those within the cell. By the forces that set off that motion, the phonons' mean energy is 48 meV, and so the Huang–Rhys factor is 22. That makes the band 0.53 eV wide at half its height in the cold, and 0.62 eV at 300 K. The two states' parabolas cross 1.3 eV up, which is the classical barrier to capture without light. Any error in HSE06's gap passes into these energies.", "At a charge of +4 at least one starting structure didn't settle, or rearranged the whole cell, and is left out. That near the valence-band top, and at so high a charge, (+3/+1) may not lie in the gap at all, given the error of the correction for the cell's size.", "These further numbers aren't settled. A state at a charge of +4 isn't counted, since the whole cell rearranged. If it is counted, then by r²SCAN's own states, at +4, +3, +2, +1 and 0, without the trapped one, (+4/0) lies 0.43 eV above the valence-band top.", "No functional gave this defect settled charges or levels, so there are none to compare.", "The remaining notes are on the crystal's structure and ground state.", "Another structure of this formula, one from the Materials Project in space group P4mm, lies 10 meV per atom below the crystal."]}, "run_times": {"this_property": ["Our DFT code, r²SCAN single point (10 atoms, 4×4×4 k-mesh): 6 s on 4 vCPUs (AMD EPYC).", "Our DFT code, HSE06 single point with band energies (10 atoms, 50 k-points, bands at 3 k-points): 34 s on 16 vCPUs (AMD EPYC).", "Our DFT code, r²SCAN single point with band energies (10 atoms, 5×5×5 k-mesh, bands at 4 k-points): 7 s on 4 vCPUs (AMD EPYC).", "Our DFT code, r²SCAN DFPT Γ-point phonons, permittivity and Born charges with their ground state (10 atoms, 4×4×4 k-mesh, further k-points of its own for the field's response): 17 s on 16 vCPUs (AMD EPYC).", "Our DFT code, r²SCAN DFPT Γ-point phonons with their ground state (10 atoms, 320 k-points): 36 s on 16 vCPUs (AMD EPYC).", "pydefect, finite-size charge corrections, 43 runs: 2 to 7 s each on 4 vCPUs, summing to 1.9 min.", "Its runs, timed or not, include those on the perfect crystal, and any on an element, but not those behind its hull of competing phases."]}}